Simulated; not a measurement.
{"formula": "KPd2O3", "space_group": "R-3m", "property": "lattice thermal conductivity", "of": {"temperature_K": 300}, "method": {"name": "the phonons' Boltzmann equation with three-phonon, four-phonon and isotope scattering, and wave-like tunnelling between branches, on forces from r²SCAN", "program": "The DFT code, phono3py 4.13 and FourPhonon 1.3, with our own scripts for the force constants", "known_error": "In our test of r²SCAN near 300 K on 44 crystals that are bonded in three dimensions, it lay typically 13% above single crystals' measured values and 50% above polycrystals', and one in ten was off by a factor of 2."}, "notes": ["The conductivity is a mean over directions, for the perfect lattice as it is at 0 K, whether or not that survives to this temperature.", "The force constants were fitted to the forces in 90 randomly displaced supercells, with Born charges found by perturbation theory with r²SCAN.", "The strongest bonds set the cubic forces' share, which says little of a loosely held atom.", "The carriers' medians are weighted by the heat that each mode carries, and that of the free path needn't be the product of the other two. These medians follow whichever modes still carry the heat, so more scattering can raise them.", "The carriers' speed along a direction is only its part that way, and the figures that name no direction are of the mean.", "Branches are counted from the lowest at each wavevector.", "The phonons' mesh has 729 wavevectors, and a listed mode's share of the heat is that of all its equivalent wavevectors together. The modes nearest Γ also stand for the longer waves that the mesh misses, so their shares, and those of the lowest frequencies, depend on the mesh.", "Tunnelling between branches is in the conductivity, and is left out of the shares of the heat and of the medians.", "An element's sites are numbered in the order in which the structure lists them.", "Wavevectors q are in the reciprocal axes of the conventional cell."], "caution": "The crystal's structure or ground state is in some doubt; see the notes after the results.", "structure": {"cell": {"a": 6.127, "c": 18.382}, "sites": [["K", "6c", 0, 0, 0.1706], ["Pd", "3a", 0, 0, 0], ["Pd", "9e", 0.5, 0, 0], ["O", "18h", 0.1668, 0.8332, 0.7213]], "relaxed_in": "r²SCAN", "starting_structure": "a measured one from the Crystallography Open Database"}, "values": {"conductivity_W_per_m_K": 8.6, "conductivity_by_axis_W_per_m_K": {"a": 11, "b": 11, "c": 2.9}, "isotopically_pure_conductivity_W_per_m_K": 8.9, "conductivity_in_100_nm_grains_W_per_m_K": 5.8, "conductivity_by_axis_within_one_100_nm_grain_W_per_m_K": {"a": 7.8, "b": 7.8, "c": 1.8}, "frequency_below_which_heat_is_carried_in_100_nm_grains_cm-1": {"50%": 98, "90%": 279}, "percent_of_heat_by_the_lowest_three_branches_in_100_nm_grains": 48, "lattice_thermal_diffusivity_mm2_per_s": 4.3, "isochoric_heat_capacity_MJ_per_m3_K": 1.99, "heat_carriers": {"median_free_path_nm": 32, "median_speed_km_per_s": 2.8, "median_lifetime_ps": 11, "percent_of_heat_capacity_that_carries_half_the_heat": 2.2}, "heat_carriers_along_the_best_direction": {"median_speed_km_per_s": 2.3, "median_lifetime_ps": 10, "percent_of_heat_capacity_that_carries_half_the_heat": 1.5}, "heat_carriers_along_the_worst_direction": {"median_speed_km_per_s": 1.9, "median_lifetime_ps": 17, "percent_of_heat_capacity_that_carries_half_the_heat": 0.39}, "frequency_below_which_heat_is_carried_cm-1": {"50%": 71, "90%": 245}, "percent_of_heat_by_frequency_cm-1": {"0 to 50": 36, "50 to 100": 28, "100 to 150": 16, "150 to 200": 7, "200 to 250": 3, "250 to 300": 5, "over 300": 5}, "percent_of_heat_by_branch": {"1": 16, "2": 23, "3": 22, "4": 5, "5": 2, "6": 2, "7 to 36": 30}, "modes_that_carry_the_most_heat": [{"branch": 2, "at": "q = (1/9, 0, 0)", "equivalent_wavevectors": 6, "frequency_cm-1": 21, "speed_km_per_s": 3.0, "lifetime_ps": 180, "percent_of_heat": 6.3}, {"branch": 3, "at": "q = (1/9, 0, 0)", "equivalent_wavevectors": 6, "frequency_cm-1": 38, "speed_km_per_s": 5.4, "lifetime_ps": 46, "percent_of_heat": 5.1}, {"branch": 1, "at": "q = (1/9, 0, 1/3)", "equivalent_wavevectors": 6, "frequency_cm-1": 23, "speed_km_per_s": 2.8, "lifetime_ps": 83, "percent_of_heat": 2.0}, {"branch": 3, "at": "q = (0, 1/9, 1/3)", "equivalent_wavevectors": 6, "frequency_cm-1": 41, "speed_km_per_s": 4.7, "lifetime_ps": 25, "percent_of_heat": 1.8}, {"branch": 3, "at": "q = (1/9, 1/9, 1/3)", "equivalent_wavevectors": 12, "frequency_cm-1": 66, "speed_km_per_s": 4.9, "lifetime_ps": 14, "percent_of_heat": 1.8}, {"branch": 1, "at": "q = (1/9, 0, 0)", "equivalent_wavevectors": 6, "frequency_cm-1": 14, "speed_km_per_s": 2.1, "lifetime_ps": 87, "percent_of_heat": 1.5}, {"branch": 3, "at": "q = (1/9, 0, 1/3)", "equivalent_wavevectors": 6, "frequency_cm-1": 43, "speed_km_per_s": 4.8, "lifetime_ps": 20, "percent_of_heat": 1.5}, {"branch": 2, "at": "q = (1/9, 1/9, 1/3)", "equivalent_wavevectors": 12, "frequency_cm-1": 39, "speed_km_per_s": 3.1, "lifetime_ps": 25, "percent_of_heat": 1.3}], "heat_capacity_weighted_anharmonic_linewidth_percent_of_frequency": 0.88, "cubic_forces_at_classical_thermal_displacements_percent_of_harmonic": 16, "four_phonon_percent_of_heat_carrying_phonons_scattering": 10, "tunnelling_percent_of_conductivity": 2}, "ground_state": {"method": "r²SCAN", "program": "dft", "energy_above_hull_meV_per_atom": 0, "magnetic_order": "none"}, "notes_on_the_results": {"notes": ["The conductivity would be 13% higher without four-phonon scattering, and 2% lower in the relaxation-time approximation.", "Our own correction for the longest sound waves, which phono3py's mesh samples poorly, gives 10% of the conductivity.", "The grains' walls are taken to scatter every phonon. The conductivity in grains includes 0.21 W/(m K) of tunnelling, which was calculated again with the walls' scattering added to the modes' widths. The values by axis within one grain include tunnelling.", "By the fitted force constants, the lowest optical mode at Γ is 100 cm⁻¹, moving the atoms mostly perpendicular to c, with 82% of its kinetic energy on K and 17% on Pd (15% on Pd2); and the lowest mode of the waves that double the cell, at q = (0, 0, 3/2), is 34 cm⁻¹, moving the atoms mostly perpendicular to c, with 82% of its kinetic energy on Pd (62% on Pd2 and 20% on Pd1) and 17% on O. Under 40 cm⁻¹ the fit can be off by tens of cm⁻¹, and can hide a weak instability. A mode can be low because its atoms are heavy, so these shares needn't show which atom is held most loosely.", "A separate calculation of its harmonic spectrum, by frozen waves, found no imaginary mode at its own wavevectors.", "The remaining notes are on the crystal's structure and ground state.", "In our tests on compounds of Rh, Ir, Pd, Pt or Au with oxygen or a halogen, so narrow a gap in r²SCAN was typically 45 to 65% narrower than HSE06's, which may itself be too wide."]}, "run_times": {"this_property": ["Drawing of randomly displaced supercells: 1 s on 4 vCPUs (AMD EPYC).", "r²SCAN single point, 11 runs: from 11 s (48 atoms, 12 k-points) to 40 s (60 atoms, 18 k-points) on 16 vCPUs (AMD EPYC), summing to 3.5 min.", "r²SCAN single point, 2 runs (36 atoms, 12 k-points): 37 s each on 4 vCPUs (AMD EPYC).", "r²SCAN single point, 69 runs: from 9 s (48 atoms, 9 k-points) to 24 s (60 atoms, 12 k-points) on 16 vCPUs (AMD EPYC), summing to 17 min.", "r²SCAN single point, 12 runs (36 atoms): from 21 s (9 k-points) to 26 s (12 k-points) on 4 vCPUs (AMD EPYC), summing to 4.9 min.", "r²SCAN DFPT permittivity and Born charges with their ground state (12 atoms, 100 k-points, further k-points of its own for the field's response): 22 s on 16 vCPUs (AMD EPYC).", "phono3py and FourPhonon, phonon Boltzmann transport with three-phonon scattering and randomly sampled four-phonon processes, after a fit of force constants to given forces (12 atoms, 729 three-phonon q-points): 5.1 min on 16 vCPUs (AMD EPYC).", "Together these used 7.4 vCPU-hours."]}}